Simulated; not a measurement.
{"reaction": "AlMeCl2 → AlCl2 + Me", "what": "Loss of Me from dichloro(methyl)aluminium as a radical, in the gas", "ligands": {"Me": "methyl"}, "about": "Each species is calculated as one uncharged molecule in vacuum, in its lowest form found, whatever its form in a real solid, liquid or vapour. Molecules are chosen to fill series, and some have never been made.", "series": ["Loss of Me from MMeCl2 as a radical, in the gas", "Loss of X from AlCl2X as a radical, in the gas", "Loss of Me from AlMeZ2 as a radical, in the gas", "Loss of Me from AlMeₙCl₃₋ₙ as a radical, in the gas"], "method": {"program": "The DFT code, in Gaussian basis sets, with all electrons and scalar relativity (X2C).", "structures": "Shapes, conformers and spins were searched with the learned potential OrbMol-v2. The lowest few of each spin were then relaxed in PBE0-D3(BJ), which also gave the harmonic vibrations. That used x2c-TZVPPall on C and H, and the energies' basis on other atoms.", "energies": "Single points on those structures, each with a search for lower electronic states, in x2c-TZVPPall (quadruple zeta from K on) with added diffuse functions, and with no counterpoise correction. Open shells are unrestricted, and so is a singlet where that lowers it. Each species has the spin that is lowest in ωB97M-V, which is the main method. ωB97M(2) is a double hybrid.", "CCSD(T)": "On restricted Hartree–Fock orbitals, in x2c-TZVPPall, plus MP2's change on going to x2c-QZVPPall with added diffuse functions. Hf to Hg instead have cc-pwCVTZ-PP and cc-pwCVQZ-PP, with core potentials. The valence is correlated, with any shells just under it, and the rest is frozen. It isn't extrapolated to a complete basis.", "thermal_terms": "An ideal gas at 1 bar, of rigid rotors with PBE0-D3(BJ)'s unscaled harmonic vibrations. The entropy of modes under about 100 cm⁻¹ is damped by Grimme's formula. Only one conformer counts, so entropies and free energies of floppy molecules are rough. All the methods share these terms, and the spin–orbit shift.", "charges_and_bond_orders": "Intrinsic charges and spin populations come from the DFT code's own form of intrinsic atomic orbitals, and bond orders are Wiberg–Mayer indices in similar orbitals.", "spin_orbit_coupling": "Only degenerate radicals' first-order lowering is counted, from their PBE0 orbitals, or for a free atom from the DFT code's built-in PBE atom."}, "check_against_measurements": "This reaction counts as unchecked, as the check had too few cases like it. On 36 measured main-group bond enthalpies (nearly all to H, halogens or alkyls, and none of them to Ga or In), ωB97M-V is off by a mean of 10 kJ/mol (3.1%), and passes the marks that were set beforehand.", "check_of_the_search": "Of 139 random reactions that were searched again, with 2.5 times the effort and other random starts, 0 of 263 species and 2 of 32 saddles came out over 4 kJ/mol lower. The largest fall in a barrier was 41 kJ/mol (13%). The reaction enthalpies moved by a mean of 0.1 kJ/mol (0.04%). That leaves out 1 whose repeat hadn't ended.", "products_less_reactants": {"enthalpy_at_298_K_kJ_per_mol": {"ωB97M-V": 359.0, "PBE0-D3(BJ)": 336.8, "r²SCAN-D4": 323.3, "ωB97M(2)": 353.5, "CCSD(T)": 348.4}, "agreement": "The 5 values agree on its sign. They span 36 kJ/mol, or 10% of ωB97M-V's.", "its_parts_kJ_per_mol": {"ωB97M-V electronic energy": 371.6, "spin–orbit shift": 0.0, "PBE0-D3(BJ) zero-point energy": -16.5, "heating to 298 K": 3.8}, "PBE0-D3(BJ)_entropy_at_298_K_J_per_mol_K": 141, "ωB97M-V_Gibbs_energy_at_1_bar_kJ_per_mol": {"298 K": 317, "500 K": 287, "700 K": 257}, "D3(BJ)_dispersion's_part_of_PBE0's_value_kJ_per_mol": 5.0}, "the_broken_bond_in_PBE0-D3(BJ)": {"ligand": "Me", "distances_Å": {"Al–C": 1.927}, "bond_order": 0.84, "relaxed_force_constant_N_per_m": 249, "ligand's_intrinsic_charge_e": -0.35, "ligand's_Bader_charge_e": -0.7, "electronic_energy_to_part_the_unrelaxed_fragments_kJ_per_mol": 384, "their_relaxation_afterwards_kJ_per_mol": {"the rest": 0, "the ligand": -35}}, "ceilings_on_the_rate": {"method": "A rough ceiling, as no path was searched: the equilibrium constant, times the rate at which the two products would rejoin if every collision of hard spheres 5 Å across did so, and at most kT/h. A barrier to rejoining, a change of spin or the need to line up makes the real rate lower, perhaps by powers of ten. It's the forward rate alone, in the high-pressure limit, so a small molecule at a reactor's pressure can be far slower, and a surface far faster. The rates aren't checked against measurements, and an error of 10 kJ/mol changes one 8-fold at 300 °C. The methods share their entropies, whose error can be tenfold too, and isn't in the spread.", "200 °C": {"log10_of_the_rate_per_s": {"ωB97M-V": -22.1, "PBE0-D3(BJ)": -19.7, "r²SCAN-D4": -18.2, "ωB97M(2)": -21.5, "CCSD(T)": -20.9}, "spread_across_methods_in_powers_of_ten": 3.9, "in_ωB97M-V": {"set_by": "the products' parting", "ΔH_kJ_per_mol": 359, "log10_of_the_prefactor_of_exp(−ΔH/RT)_per_s": 17.5}}, "300 °C": {"log10_of_the_rate_per_s": {"ωB97M-V": -15.2, "PBE0-D3(BJ)": -13.2, "r²SCAN-D4": -11.9, "ωB97M(2)": -14.7, "CCSD(T)": -14.2}, "spread_across_methods_in_powers_of_ten": 3.3, "in_ωB97M-V": {"set_by": "the products' parting", "ΔH_kJ_per_mol": 358, "log10_of_the_prefactor_of_exp(−ΔH/RT)_per_s": 17.4}}, "400 °C": {"log10_of_the_rate_per_s": {"ωB97M-V": -10.3, "PBE0-D3(BJ)": -8.6, "r²SCAN-D4": -7.6, "ωB97M(2)": -9.9, "CCSD(T)": -9.5}, "spread_across_methods_in_powers_of_ten": 2.8, "in_ωB97M-V": {"set_by": "the products' parting", "ΔH_kJ_per_mol": 357, "log10_of_the_prefactor_of_exp(−ΔH/RT)_per_s": 17.4}}}, "species": [{"species": "AlMeCl2", "name": "dichloro(methyl)aluminium", "formula": "CH3AlCl2", "spin": "singlet", "starts_relaxed": {"by the learned potential": 24, "by DFT, until clearly higher": 3}, "in_PBE0-D3(BJ)": {"bonds_to_the_centre": [{"ligand": "Me", "count": 1, "distances_Å": {"Al–C": 1.927}, "bond_order": 0.84, "relaxed_force_constant_N_per_m": 249, "ligand's_intrinsic_charge_e": -0.35}, {"ligand": "Cl", "count": 2, "distances_Å": {"Al–Cl": 2.09}, "bond_order": 0.95, "relaxed_force_constant_N_per_m": 259, "ligand's_intrinsic_charge_e": -0.37}], "angles_degrees": {"C–Al–Cl": [121, 122], "Cl–Al–Cl": [116]}, "centre's_charge_e": {"intrinsic": 1.09, "Bader": 2.35}, "dipole_moment_D": 2.06, "highest_filled_level_eV": -8.89, "orbital_gap_eV": 7.95, "zero_point_energy_kJ_per_mol": 101.7, "entropy_at_298_K_J_per_mol_K": 343, "strongest_harmonic_infrared_bands_[cm⁻¹,km/mol]": [[421, 20], [569, 106], [664, 36], [701, 89], [720, 125]], "atoms_Å": "Al 0.000 0.000 0.000; C -1.059 0.596 1.495; H -0.999 -0.094 2.337; H -2.108 0.681 1.201; H -0.736 1.586 1.824; Cl 0.456 1.287 -1.582; Cl 0.739 -1.949 -0.143"}}, {"species": "AlCl2", "name": "aluminium dichloride", "formula": "AlCl2", "spin": "doublet", "⟨S²⟩_in_ωB97M-V": 0.751, "starts_relaxed": {"by the learned potential": 8, "by DFT, until clearly higher": 3}, "in_PBE0-D3(BJ)": {"bonds_to_the_centre": [{"ligand": "Cl", "count": 2, "distances_Å": {"Al–Cl": 2.101}, "bond_order": 1.0, "relaxed_force_constant_N_per_m": 241, "ligand's_intrinsic_charge_e": -0.36}], "angles_degrees": {"Cl–Al–Cl": [119]}, "centre's_charge_e": {"intrinsic": 0.72, "Bader": 1.63}, "centre's_intrinsic_spin_population": 0.83, "dipole_moment_D": 1.49, "highest_filled_level_eV": -6.72, "orbital_gap_eV": 3.38, "zero_point_energy_kJ_per_mol": 7.0, "entropy_at_298_K_J_per_mol_K": 290, "strongest_harmonic_infrared_bands_[cm⁻¹,km/mol]": [[144, 7], [456, 46], [571, 169]], "atoms_Å": "Al 0.000 0.000 0.000; Cl 0.997 0.455 -1.792; Cl 0.917 -1.303 1.369"}}, {"species": "Me", "name": "methyl radical", "formula": "CH3", "smiles": "[CH3]", "spin": "doublet", "⟨S²⟩_in_ωB97M-V": 0.753}], "run_times": ["search over shapes, conformers and spins, with the learned potential OrbMol-v2, 3 runs (3 to 7 atoms): 9 to 22 s each on 4 vCPUs (AMD EPYC).", "PBE0-D3(BJ) relaxations and vibrations, in the DFT code, 3 runs (3 to 7 atoms): 14 to 74 s each on 4 vCPUs (AMD EPYC, Intel Xeon).", "single points in four functionals, with PBE0's charges and bond orders, in the DFT code, 3 runs (3 to 7 atoms): 10 to 30 s each on 4 vCPUs (AMD EPYC).", "CCSD(T) in a triple-zeta basis, and MP2 in a quadruple-zeta one, in the DFT code (7 atoms): 20 s on 8 vCPUs (AMD EPYC).", "CCSD(T) in a triple-zeta basis, and MP2 in a quadruple-zeta one, in the DFT code, 2 runs (3 to 4 atoms): 4 to 8 s each on 4 vCPUs (AMD EPYC).", "PBE0-D3(BJ) single points of the two unrelaxed fragments, in the DFT code (3 atoms): 4 s on 4 vCPUs (AMD EPYC)."]}